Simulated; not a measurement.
{"formula": "InTaO4", "space_group": "P2/c", "property": "point defect", "of": {"defect": "O vacancy", "site": ["O", "4g", 0.2404, 0.1202, 0.5993]}, "method": {"name": "HSE06 supercell at one k-point, with the atoms held where r²SCAN left them after a search in PBEsol, and corrected for its size", "program": "VASP 6.6.1, with our DFT code for the band gap and the permittivities, and pydefect 0.10.1 for the correction", "known_error": "Seven anion vacancies' levels were 0.5 eV from measured ones on average."}, "notes": ["The remaining notes are on the crystal's structure and ground state.", "In a wide-gap oxide of Ti, V, Nb, Ta, Mo or W, the gap in r²SCAN is typically 0 to 15% below the measured edge of absorption, by our tests."], "caution": "Some of these results are doubtful; see the notes after them.", "values": {"host_band_gap_eV": 5.3, "stable_charges": [2, 0, -1, -2], "further_charges_may_be_stable": true, "transition_levels": [{"charges": "+2/0", "above_valence_band_eV": 3.33, "below_conduction_band_eV": 1.97}, {"charges": "0/-1", "above_valence_band_eV": 4.81, "below_conduction_band_eV": 0.48}, {"charges": "-1/-2", "above_valence_band_eV": 5.0, "below_conduction_band_eV": 0.3}]}, "structure": {"cell": {"a": 4.842, "b": 5.799, "c": 5.168, "beta": 91.31}, "sites": [["In", "2e", 0, 0.1771, 0.25], ["Ta", "2f", 0.5, 0.6732, 0.25], ["O", "4g", 0.2404, 0.1202, 0.5993], ["O", "4g", 0.2856, 0.397, 0.0633]], "relaxed_in": "r²SCAN", "starting_structure": "a measured one from the Crystallography Open Database"}, "ground_state": {"method": "r²SCAN", "program": "our DFT code", "energy_above_hull_meV_per_atom": 0, "magnetic_order": "none"}, "notes_on_the_results": {"notes": ["Charges from +2 to −2 were calculated, in a supercell of 96 atoms whose images lie 11.3 Å apart. There, at one mean-value k-point, away from Γ, VASP relaxed 14 defect structures with PBEsol, and then, with r²SCAN, the best at each charge that the defect held. A relaxation stops, often at its first step in the second functional, once it is predicted to gain under 4 meV more in the first or 8 meV in the second, and that gain is counted. One that runs out of steps may have up to 50 meV left. The size correction (after Kumagai and Oba) uses a static permittivity of 15 to 21 by axis. Of two sites it is on the one that is lowest at a charge of +2, by 0.12 eV in PBEsol. Its other charges were started only there, and on another site its levels may differ.", "VASP then ran HSE06 on five of the defect's structures and on the perfect cell, with the atoms held. Those are the states that were stable in r²SCAN or might become so, and the hybrid hasn't tested any other charge. The valence-band top is the perfect cell's highest level, moved by r²SCAN's step from its k-point to the true top, and the gap of 5.3 eV is HSE06's by our DFT code. These values leave out spin–orbit coupling, which hardly changes the ground state's gap.", "As the Fermi level rises through the gap, the defect's charge goes from +2 to 0, then −1, then −2. (+2/0) lies 3.33 eV above the valence-band top and 1.97 eV below the conduction-band bottom. It takes more than one electron at once, but there the charge +1 lies 0.07 eV higher, so near that a negative U isn't shown. (0/−1) lies 4.81 eV above the valence-band top and 0.48 eV below the conduction-band bottom. (−1/−2) lies 5.00 eV above the valence-band top and 0.30 eV below the conduction-band bottom.", "Counting from the valence-band top, the study from r²SCAN's energies, in the same gap, has (+2/0) at 3.26 eV; (0/−1) at 4.75 eV; (−1/−2) at 4.92 eV.", "At a charge of +2, its nearest Ta (at first 1.89 Å away) moves about 0.45 Å outwards, and its 2 nearest In (at first 2.15 to 2.23 Å away) move about 0.2 Å outwards. At a charge of 0, its nearest Ta (at first 1.89 Å away) moves about 0.15 Å outwards, and its 2 nearest In (at first 2.15 to 2.23 Å away) move by up to 0.5 Å inwards. At a charge of −1, with one unpaired electron and 69% of the atoms' spin on one Ta, its nearest Ta (at first 1.89 Å away) moves about 0.05 Å inwards, and its 2 nearest In (at first 2.15 to 2.23 Å away) move by 0.1 to 0.4 Å inwards. At a charge of −2, its nearest Ta (at first 1.89 Å away) moves about 0.25 Å inwards, and its 2 nearest In (at first 2.15 to 2.23 Å away) move about 0.35 Å inwards.", "The charge −1 is stable by only 0.10 eV, which is within this method's error, so it may not be stable at all. In such a compound of Ta, HSE06's gap may be too wide as well as too narrow, and the levels' depths err with it."]}, "run_times": {"this_property": ["Our DFT code, r²SCAN single point (12 atoms, 72 k-points): 6 s on 4 vCPUs (AMD EPYC 9R45).", "Our DFT code, HSE06 single point with band energies (12 atoms, 36 k-points, bands at 8 k-points): 49 s on 16 vCPUs (AMD EPYC).", "Our DFT code, r²SCAN single point with band energies (12 atoms, 128 k-points, bands at 4 k-points): 11 s on 4 vCPUs (AMD EPYC).", "Our DFT code, r²SCAN DFPT Γ-point phonons, permittivity and Born charges with their ground state (12 atoms, 72 k-points, further k-points of its own for the field's response): 18 s on 16 vCPUs (AMD EPYC).", "pydefect, finite-size charge corrections, 19 runs: 2 to 3 s each on 4 vCPUs (AMD EPYC), summing to 43 s.", "Its runs, timed or not, include those on the perfect crystal, and the semilocal search for the defect's structures."]}}